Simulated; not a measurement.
{"formula": "K2LiIrF6", "space_group": "Fm-3m", "property": "band gap", "method": {"name": "HSE06, without phonons or spin–orbit coupling, but for the values that name the coupling", "program": "dft", "known_error": "We have no test on such crystals, and in our tests on nine compounds of Pd, Pt or Ir without moments, none an oxide, fluoride or chloride, HSE06 missed the measured gap by 0.3 eV on average, either way."}, "notes": ["If this gap lies between the filled and the empty d levels of Ir, excitations within that shell can absorb light far below it.", "The change that spin–orbit coupling makes to the gap is from HSE06 made self-consistent with it."], "values": {"band_gap_eV": 4.6, "gap_type": "direct", "valence_top_at": "X", "conduction_bottom_at": "X", "least_direct_gap_eV": 4.6, "band_gap_with_spin_orbit_eV": 4.33, "least_direct_gap_with_spin_orbit_eV": 4.33}, "structure": {"cell": {"a": 8.062}, "sites": [["K", "8c", 0.25, 0.25, 0.25], ["Li", "4a", 0, 0, 0], ["Ir", "4b", 0.5, 0.5, 0.5], ["F", "24e", 0.2503, 0, 0]], "relaxed_in": "r²SCAN", "starting_structure": "a calculated one from the Materials Project"}, "ground_state": {"method": "r²SCAN", "program": "dft", "energy_above_hull_meV_per_atom": 0, "band_gap_eV": 2.93, "band_gap_with_spin_orbit_eV": 2.66, "magnetic_order": "none"}, "notes_on_the_results": {"notes": ["The valence bands are as high at W, to within 0.01 eV."]}, "run_times": {"this_property": ["HSE06 single point (10 atoms, 4×4×4 k-mesh): 7 s on 16 vCPUs (AMD EPYC).", "HSE06 single point with band energies (10 atoms, 3×3×3 k-mesh, bands at 2 k-points): 6 s on 16 vCPUs (AMD EPYC).", "HSE06+SOC single point with band energies (10 atoms, 3×3×3 k-mesh, bands at 2 k-points): 22 s on 16 vCPUs (AMD EPYC).", "Together these used 9.3 vCPU-minutes."]}}